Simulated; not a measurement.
{"formula": "Y3As2", "space_group": "Pnma", "property": "electric field gradients and quadrupole couplings", "method": {"name": "r²SCAN+rVV10", "program": "dft", "known_error": "These runs use the DFT code's usual PAW data, as the ground state did."}, "notes": ["The gradients are for atoms at rest. Vzz is the tensor's principal value of largest size. A coupling is the size of eQVzz/h, for the isotope's tabulated quadrupole moment Q (Stone, IAEA, INDC(NDS)-0833, 2021). A site's number counts its element's sites in the structure's order.", "The gradients are those of the magnetic state, whose order, uneven filling of the orbitals or slight distortion can give a site a gradient or an asymmetry that the structure's symmetry forbids. Where it makes a site's atoms differ, the largest is given. An NQR line leaves out the hyperfine field of that order, which would split it.", "The remaining notes are on the crystal's structure and ground state.", "r²SCAN+rVV10 can give a metal moments that are too large, or that the real one lacks, and can choose the wrong order."], "caution": "Some of these results are doubtful; see the notes after them.", "values": {"sites": {"Y1": {"Vzz_1e21_V_per_m2": 3.04, "asymmetry": 0.47}, "Y2": {"Vzz_1e21_V_per_m2": 3.3, "asymmetry": 0.43}, "Y3": {"Vzz_1e21_V_per_m2": -2.19, "asymmetry": 0.7}, "As1": {"Vzz_1e21_V_per_m2": 5.96, "asymmetry": 0.06, "Vzz_axis": "at 73° to its shortest bond (to Y)", "isotope": "75As", "quadrupole_coupling_size_MHz": 44.8, "highest_NQR_line_MHz": 22.4}, "As2": {"Vzz_1e21_V_per_m2": 2.62, "asymmetry": 0.82, "Vzz_axis": "at 83° to its shortest bond (to Y)", "isotope": "75As", "quadrupole_coupling_size_MHz": 19.7, "highest_NQR_line_MHz": 10.9}}}, "structure": {"cell": {"a": 11.136, "b": 4.047, "c": 11.05}, "sites": [["Y", "4c", 0.0456, 0.25, 0.1326], ["Y", "4c", 0.2212, 0.25, 0.8025], ["Y", "4c", 0.3751, 0.25, 0.0634], ["As", "4c", 0.3119, 0.25, 0.4998], ["As", "4c", 0.4856, 0.25, 0.8214]], "relaxed_in": "r²SCAN+rVV10", "starting_structure": "a guess, made by putting other elements into another crystal's structure, and relaxing or resizing it with learned potentials"}, "ground_state": {"method": "r²SCAN+rVV10", "program": "dft", "energy_above_hull_meV_per_atom": 52, "magnetic_order": "antiferromagnetic"}, "notes_on_the_results": {"notes": ["At Y1, Y2 and Y3, a coarser mesh of k-points may change the gradient by up to a quarter, or by 0.04 × 10²¹ V/m² where it is small.", "Where the asymmetry is near 1, Vzz's sign and axis say little."]}, "run_times": {"this_property": ["r²SCAN+rVV10 single point with electric field gradients (20 atoms, 352 k-points, spin-polarised): 4.0 min on 16 vCPUs (Intel Xeon).", "r²SCAN+rVV10 single point with electric field gradients on a coarser k-mesh as a check (20 atoms, 192 k-points, spin-polarised): 2.4 min on 16 vCPUs (Intel Xeon).", "Together these used 1.7 vCPU-hours."]}}